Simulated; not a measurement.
{"formula": "Ca2Pt4AlSi3", "space_group": "P-4m2", "property": "optical response and colour of a metal", "method": {"name": "r²SCAN", "program": "dft", "known_error": "In our tests on 21 metals, its reflectance near 633 nm missed the measured one by 4 percentage points in the median, but by 19 to 28 in copper, TiN and AuAl₂, and in an earlier test by 38 in VN."}, "notes": ["The spectrum is that of independent particles, without local fields or spin–orbit coupling. The free electrons' damping isn't calculated, but taken as 0.1 eV. The transitions between bands are smeared by 0.1 eV, and their lifetimes, which would smooth peaks and dips, are left out.", "A reflectance is a flat surface's at normal incidence, and the colour is that of its mirror reflection in daylight. They and ε are means over polarisations. The film is free-standing and has that mean ε, and the sunlight is AM1.5G. The sphere is far smaller than the wavelength, and a value for a range is a mean over photon energy.", "The lowest plasmon is taken as the first energy at which ε₁ rises through zero with an ε₂ under 2, or under 5 if that zero is sharp. The strongest peak of energy loss can lie far higher. Over 8 eV ε₁ often grazes zero, so the plasmon can be many eV wide, and another zero could have counted. Its energy hasn't been tested against measurement."], "structure": {"cell": {"a": 4.154, "c": 10.185}, "sites": [["Ca", "2g", 0, 0.5, 0.2496], ["Pt", "1a", 0, 0, 0], ["Pt", "1b", 0.5, 0.5, 0], ["Pt", "2g", 0, 0.5, 0.6354], ["Al", "1c", 0.5, 0.5, 0.5], ["Si", "1d", 0, 0, 0.5], ["Si", "2g", 0, 0.5, 0.8695]], "relaxed_in": "r²SCAN", "starting_structure": "a calculated one from the Alexandria database"}, "values": {"unscreened_plasma_energy_of_free_electrons_eV": 4.56, "least_unscreened_plasma_energy_over_polarisations_eV": 2.74, "polarisation_of_plasmon_and_onset": "across c", "lowest_plasmon_eV": 17.53, "interband_onset_eV": null, "reflectance_percent": {"450 nm": 45, "550 nm": 59, "633 nm": 65, "650 nm": 66}, "permittivity_at_633_nm": {"ε1": -10, "ε2": 12}, "interband_ε2": {"0.5 eV": 81, "0.75 eV": 66, "1 eV": 44, "1.25 eV": 26, "1.5 eV": 18, "2 eV": 11, "3 eV": 8.2, "5 eV": 6.1}, "plasmonic_quality_−ε1/ε2_at_633_nm": 0.84, "colour_CIELAB": {"L*": 82, "a*": 0, "b*": 13, "C*": 13}, "sunlight_absorbed_by_an_opaque_piece_percent": 34, "daylight_through_a_10_nm_film_percent": 39, "width_of_hyperbolic_range_eV": 0.0, "absorption_of_a_small_sphere_in_water_um2_per_um3": {"400 to 700 nm": 28, "700 to 1350 nm": 5.2}, "mean_interband_ε2_from_800_to_2500_nm": 45}, "ground_state": {"method": "r²SCAN", "program": "dft", "energy_above_hull_meV_per_atom": 0, "magnetic_order": "none"}, "notes_on_the_results": {"notes": ["The free electrons' plasma energy is 4.56 eV (5.2 across c and 2.7 along c). The plasmon is given for light polarised across c, where the crystal conducts best. That polarisation's ε₁ first rises through zero at 2.67 eV, but with an ε₂ of 7.8 that is too damped to count as a plasmon. The lowest zero that is sharp, or has little loss, is the plasmon at 17.53 eV. By axis, the lowest plasmons are: none under 8 eV (a zero at 2.67 eV is too damped) across c and 3.41 eV (a zero at 0.18 eV is too damped) along c.", "Up to 8 eV, the mean ε₂ of the transitions between bands has a local peak of 6.9 at 4.4 eV. For light polarised across c, the ε₂ of the transitions between bands is already over 1 at 0.3 eV, the lowest energy that is looked at, so no onset is given. A clear window, in which it stays under 1 just above the plasmon, is looked for only where the plasmon lies under 5 eV.", "At 633 nm, by axis, ε is −6.8 + 12i across c and −18 + 14i along c. Depending on the polarisation, it reflects 60% across c and 77% along c, a contrast of 17 points.", "Between 0.5 and 5 eV, a small sphere of it in water absorbs with its most prominent peak at 3.25 eV, where its cross-section for each volume is 50 μm² per μm³ and ε is −1.4 + 3.3i. The sphere's plasmon needs ε₁ near −3.5 and a small ε₂.", "From 5.74 eV to 7.76 eV, ε₁ is negative for one polarisation and positive for another, and that is the widest of several such stretches. But to count as hyperbolic it has to be larger in size than ε₂ in both, and no such range is 0.05 eV wide. Within that stretch it comes nearest at 6.06 eV, where ε is 1.1 + 5.5i across c and −1.2 + 6.2i along c."]}, "run_times": {"this_property": ["r²SCAN single point with independent-particle optics (10 atoms, 384 k-points, 82 empty bands, k·p interpolation between the k-points): 46 min on 4 vCPUs (AMD EPYC)."]}}